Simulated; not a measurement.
{"step": "CCH2CHCCCHCHC* → CH2CHCCCHCHC* + C*", "face": "Ir(100)", "about": "Part of a network of reactions for the thermal atomic layer deposition of Ir on itself. The slab was cut from the crystal at rev-vdW-DF2's lattice (a = 3.859 Å), and is 7.7 Å thick, with its lowest 60% of atoms held. In rev-vdW-DF2 its surface energy is 22% above that of the lowest face that was tried, (111). In rev-vdW-DF2's tests of this slab with Cl, CO and an adatom, a finer k-mesh than the energies' moved an energy of adsorption by up to 0.009 eV (0.5%), a wider cell (where the site was the same) by 0.02 eV (0.9%), and more held layers by 0.06 eV (3.3%), where the percentages are of those energies' mean size. This face is as it was cut. A real clean Ir(100) takes on a denser, nearly hexagonal top layer, which many adsorbates undo, and which wasn't calculated.", "method": "Plane-wave PAW DFT in our DFT code. rev-vdW-DF2 made the structures and vibrations, from starts that learned potentials proposed, and r²SCAN+rVV10, optB88-vdW and RPBE are single points on those structures. optB88-vdW is close kin to rev-vdW-DF2, so their agreement shows little, and RPBE has no dispersion, so it binds large fragments too weakly. A star marks what is adsorbed. Each fragment is alone in its cell on a clean face, where a film that grows is crowded and rough. Energies are electronic, with no zero-point energy unless they say so. The slab is Ir80, with its lowest 48 atoms held, in a cell of 1.19 nm² by 25 Å, with a dipole correction. Its k-mesh is 2×2 shifted for structures and 3×3 shifted for energies, which are extrapolated from a Gaussian smearing of 0.2 eV. Each energy had a search for lower electronic states. rev-vdW-DF2's also tested for a magnet, and the other methods have spin only where it found one. Wavenumbers are with the slab held still, so by the reduced mass the stretch of a bond to one of its atoms is too low, by up to about half where that atom is much the lighter. Reactants and products are each at their lowest found, and apart, from runs that aren't among those timed here. Atoms count as bonded within 1.22 times the sum of their covalent radii plus 0.1 Å, and hollows of different stacking aren't told apart.", "search": "The learned potential PET-MAD began 18 scans and 40 guesses with the bonds half made, and refined the lowest, which it also tried at 24 other places. Another learned potential climbed from 32 copies of the lowest tops. DFT tried 4 of the lowest paths, and a lower one may exist. Moves between sites and conformers are taken to be faster than the step. One calculator jumped between all these structures, which is the likely cause of any warning on its trajectory's energy.", "known_errors": ["Against 15 barriers of small molecules on Ru, Rh, Ir and NiAl, derived from measurements (three are those of functionals that match molecular beams, one of them RPBE), the mean absolute error was 0.41 eV (46% of the mean size) in rev-vdW-DF2, 0.50 (55%) in r²SCAN+rVV10, 0.35 (39%) in optB88-vdW and 0.16 (18%) in RPBE. On average rev-vdW-DF2 put the 7 from the gas 0.56 eV (77%) too low, the 5 splittings on the surface 0.29 eV (31%) too low and the 3 recombinations 0.28 eV (22%) too high. In rev-vdW-DF2, 29 differences between them of over 0.2 eV (0.87 on average) were 58% off, and 86% had the right sign. So rev-vdW-DF2 missed our pass mark (0.2 eV and 25%, with differences under 50% off and 85% right in sign). RPBE met it. Trends between faces are barely tested. No measured case had a halogen, a precursor or a large ligand, or was on Mo or a silicide.", "A random 162 steps were searched again on PET-MAD alone, about three times as hard and from another seed. In rev-vdW-DF2 its top was over 0.1 eV lower (about 14% of a typical barrier) in 24, and that much higher in 11. Only 10 of the lower ones were converged saddles that lead to the products, and those were at most 0.5 eV lower.", "As a test of the program alone, VASP made r²SCAN+rVV10 single points on the same structures for 1099 steps of smaller fragments without spin. Its barriers differed from our DFT code's by a mean 0.004 eV (0.6% of their mean size), and by at most 0.03."], "outcome": "The top is a saddle that was converged on DFT's forces, with a negative curvature along its mode. DFT relaxations from its two sides gave the structures before and after it. Those could stop at 0.05 eV/Å, so either may be a shelf and no true minimum.", "top_above_the_reactants_eV": {"rev-vdW-DF2": 1.63, "r²SCAN+rVV10": 1.72, "optB88-vdW": 1.68, "RPBE": 1.7, "range": "0.09 eV, 5% of their mean size (0.09 eV without RPBE)"}, "reaction_energy_eV": {"rev-vdW-DF2": -0.33, "r²SCAN+rVV10": -0.39, "optB88-vdW": -0.24, "RPBE": -0.29, "range": "0.15 eV, 48% of their mean size (0.15 eV without RPBE)", "signs": "agree"}, "rates": {"about": "By transition-state theory, at kT/h over the highest in free energy of the top and the two sides, with no tunnelling, diffusion or count of equivalent paths. Where two fragments meet, a constant is per site, and is to be multiplied by both coverages. The adsorbate's atoms vibrate harmonically on a rigid slab, with imaginary modes and those under 50 cm⁻¹ raised to that, which understates the entropy of what is loosely bound.", "°C": [200, 300, 400], "forward": {"rev-vdW-DF2_zero_point_change_to_the_top_eV": -0.07, "rev-vdW-DF2_prefactor_over_the_top_at_300_°C_per_s": "9.0e+12", "log10_rate_constant_per_s": {"rev-vdW-DF2": [-3.7, -0.8, 1.3], "r²SCAN+rVV10": [-4.7, -1.6, 0.6], "optB88-vdW": [-4.3, -1.2, 0.9], "RPBE": [-4.5, -1.4, 0.8], "range": [1.0, 0.8, 0.7], "range_without_RPBE": [1.0, 0.8, 0.7]}}, "backward": {"rev-vdW-DF2_zero_point_change_to_the_top_eV": 0.02, "rev-vdW-DF2_prefactor_over_the_top_at_300_°C_per_s": "3.4e+12", "log10_rate_constant_per_s": {"rev-vdW-DF2": [-8.5, -4.8, -2.3], "r²SCAN+rVV10": [-10.1, -6.2, -3.4], "optB88-vdW": [-8.1, -4.5, -2.0], "RPBE": [-8.9, -5.2, -2.5], "range": [2.0, 1.7, 1.4], "range_without_RPBE": [2.0, 1.7, 1.4]}}}, "in_rev-vdW-DF2": {"apart": {"CCH2CHCCCHCHC*": "C to 2 Ir (×4); C to 1 Ir (×3)", "C*": "C to 4 Ir", "CH2CHCCCHCHC*": "C to 2 Ir (×3); C to 1 Ir (×3)"}, "along_the_path": {"before": {"eV_against_the_top_on_the_structures_mesh": -1.63, "parting_C10–C13_Å": 1.48, "bonded": "C to 3 Ir; C to 1 Ir (×3); C to 2 Ir (×3)"}, "top": {"eV_against_the_top_on_the_structures_mesh": 0.0, "parting_C10–C13_Å": 2.0, "bonded": "C to 3 Ir (×2); C to 1 Ir (×4); C to 2 Ir (×2)"}, "after": {"eV_against_the_top_on_the_structures_mesh": -0.64, "parting_C10–C13_Å": 2.61, "bonded": "C to 3 Ir; C to 1 Ir (×4); C to 2 Ir (×2); C to 5 Ir"}}, "at_the_top": {"bonds_to_the_slab_Å": {"C1–Ir(s)": [1.9, 2.06, 2.39], "C2–Ir(s)": [2.3], "C4–Ir(s)": [2.2], "C6–Ir(s)": [2.05, 2.16], "C7–Ir(s)": [2.05, 2.19], "C8–Ir(s)": [2.18], "C10–Ir(s)": [2.4], "C13–Ir(s)": [1.88, 1.96, 2.0]}, "own_bonds_Å": {"C1–C2": 1.43, "C2–C4": 1.47, "C4–C6": 1.44, "C6–C7": 1.44, "C7–C8": 1.43, "C8–C10": 1.48}, "bader_charge_e": -1.06, "bader_charges_e": {"C1": -0.34, "C2": -0.06, "C4": -0.06, "C6": -0.2, "C7": -0.2, "C8": -0.06, "C10": -0.09, "C13": -0.43}, "work_function_eV": {"clean": 5.81, "with_it": 4.72}, "d_band_centre_of_the_bonded_atoms_when_clean_eV": -2.02, "largest_move_of_a_slab_atom_Å": 0.53, "wavenumbers_cm-1": "420i 203 213 231 298 318 340 372 420 426 475 496 513 554 588 666 688 730 765 788 822 864 921 977 1039 1052 1062 1129 1155 1223 1311 1341 1375 1416 2954 3013 3036 3057 3080", "structure_Å": "C1 0.00 0.00 1.29; C2 1.18 -0.13 2.08; H3 1.47 0.61 2.84; C4 1.55 -1.54 2.20; H5 2.30 -1.89 2.92; C6 0.61 -2.42 1.56; C7 0.55 -3.86 1.58; C8 -0.48 -4.65 2.18; H9 -1.21 -4.16 2.84; C10 -0.35 -6.12 2.27; H11 0.47 -6.51 2.89; H12 -1.29 -6.63 2.54; C13 0.88 -6.27 0.70; Ir(s) -0.77 -1.61 0.28; Ir(s) -0.91 1.10 0.05; Ir(s) 1.91 0.86 0.13; Ir(s) 2.07 -1.83 0.08; Ir(s) -0.97 -4.36 0.08; Ir(s) 1.89 -4.61 0.22; Ir(s) -0.79 -7.13 0.13; Ir(s) 2.22 -7.51 0.27"}}, "run_times": ["a search for a fragment's poses with the learned potential PET-MAD (93 atoms): 689 s on 16 vCPUs (AMD EPYC).", "a search for a step's saddles with the learned potential PET-MAD (93 atoms): 1,688 s on 16 vCPUs (AMD EPYC).", "rev-vdW-DF2 search for a saddle and its ends in our DFT code, with the learned potential PET-MAD choosing the steps, 2 runs (93 atoms): 702 to 770 s each on 16 vCPUs (AMD EPYC).", "rev-vdW-DF2 relaxation of a slab in our DFT code (80 atoms): 58 s on 16 vCPUs (Intel Xeon).", "rev-vdW-DF2 single point on a slab in our DFT code, with a search for lower electronic states, 3 runs (80 to 93 atoms): 29 to 931 s each on 16 vCPUs (AMD EPYC, Intel Xeon).", "r²SCAN+rVV10 single point on a slab in our DFT code, with a search for lower electronic states, 2 runs (80 to 93 atoms): 193 to 304 s each on 16 vCPUs (AMD EPYC).", "optB88-vdW single point on a slab in our DFT code, with a search for lower electronic states, 2 runs (80 to 93 atoms): 49 to 120 s each on 16 vCPUs (AMD EPYC, Intel Xeon).", "RPBE single point on a slab in our DFT code, with a search for lower electronic states, 2 runs (80 to 93 atoms): 56 to 155 s each on 16 vCPUs (AMD EPYC, Intel Xeon).", "searches for saddles and their ends with a learned potential, and not DFT (93 atoms): 40 s on one shared H100.", "rev-vdW-DF2 force constants of an adsorbate by finite differences in our DFT code, 3 runs (93 atoms): 886 to 2,520 s each on 16 vCPUs (Intel Xeon)."]}